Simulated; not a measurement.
{"formula": "Li2CoP2O7", "space_group": "C2/c", "property": "effective masses", "method": {"name": "r²SCAN+U without spin–orbit coupling or phonons, as the bare bands' conductivity masses, averaged over each edge's carriers at 300 K", "program": "The DFT code and BoltzTraP2 26.3.1"}, "notes": ["A carrier's mass is the harmonic mean over directions.", "The distance to the next band is the least at one k-point, among the states within 0.1 eV of the edge.", "The moments are held in their order, which a real crystal may have lost at 300 K. Another order, even of nearly the same energy, can halve or double a heavy mass.", "Values are capped at 50 mₑ. A heavier mass is only rough, and the interpolation's noise can make it far too light.", "These masses can depend strongly on the U, and with the same U two codes differed by a quarter in one of our tests. Real carriers in such a crystal may hop as small polarons, which are left out.", "Coordinates of k are in the reciprocal axes of the conventional cell.", "The remaining notes are on the crystal's structure and ground state.", "In our tests on oxides, the gap in r²SCAN with a U missed measured ones by 0.5 eV on average, and was about as often too wide as too narrow.", "r²SCAN+U can choose the wrong magnetic order, or give one to a crystal that really has none."], "caution": "Some of these results are doubtful; see the notes after them.", "values": {"electron_mass_mₑ": "over 50", "electron_masses_by_direction_mₑ": {"at 2° from a": "over 50", "along b": "over 50", "at 2° from the normal to the ab plane": "over 50"}, "electron_density_of_states_mass_mₑ": 36, "effective_density_of_conduction_states_at_300_K_per_cm3": 5.5e+21, "conduction_bottom_at": "Γ", "distance_to_the_next_conduction_band_of_its_spin_eV": 0.06, "hole_mass_mₑ": 16, "hole_masses_by_direction_mₑ": {"at 6° from a": 10, "along b": 16, "at 6° from the normal to the ab plane": 34}, "hole_density_of_states_mass_mₑ": 12, "effective_density_of_valence_states_at_300_K_per_cm3": 1.1e+21, "valence_top_at": "zone-boundary point k = (0.5, 0.5, −0.5)", "distance_to_the_next_valence_band_of_its_spin_eV": 0.21}, "structure": {"cell": {"a": 15.334, "b": 4.902, "c": 8.765, "beta": 114.58}, "sites": [["Li", "8f", 0.1894, 0.1417, 0.0509], ["Co", "4a", 0, 0, 0], ["P", "8f", 0.1025, 0.3686, 0.313], ["O", "4e", 0, 0.5279, 0.25], ["O", "8f", 0.1004, 0.1525, 0.4373], ["O", "8f", 0.1044, 0.2339, 0.1569], ["O", "8f", 0.1783, 0.4189, 0.8872]], "relaxed_in": "r²SCAN+U (U = 2.3 eV on Co)", "starting_structure": "a calculated one from the Materials Project"}, "ground_state": {"method": "r²SCAN+U", "program": "dft", "energy_above_hull_meV_per_atom": 25, "magnetic_order": "antiferromagnetic"}, "notes_on_the_results": {"notes": ["The conduction band comes within 0.02 eV of its bottom at the zone-boundary point k = (0.5, 0.5, −0.5) too.", "Electrons, whose edge lies at Γ: 1200 mₑ at 2° from a, 2100 along b and 3100 at 2° from the normal to the ab plane, with a harmonic mean of 1800. Their band comes within 0.02 eV of that edge at the zone-boundary point k = (0.5, 0.5, −0.5), where the gap counts as direct. Their density-of-states mass, with all bands and valleys, is 36.4 mₑ. At the edge's own wavevector, the next band of its spin lies 0.08 eV higher. Among the states within 0.1 eV of the edge, that vertical distance falls to about 0.06 eV.", "HSE06 puts the valence top at zone-boundary point k = (0.5, 0.5, 0), so the holes' masses may differ from these.", "The remaining notes are on the crystal's structure and ground state.", "Another structure of this formula, one from the Materials Project in space group P2_1, lies 16 meV per atom below the crystal."], "on_the_method": {"known_error": "We have no test on magnets or on bands as narrow as its electrons' and holes', whose masses depend strongly on the functional and the U, and whose real carriers often hop as small polarons."}}, "run_times": {"this_property": ["r²SCAN+U single point with band energies, 4 runs (24 atoms, 160 k-points, spin-polarised): from 20 s (bands at 101 k-points) to 93 s (bands at 320 k-points) on 16 vCPUs, summing to 3.1 min.", "BoltzTraP2, band interpolation and Boltzmann transport (24 atoms, 8 bands, 368 irreducible k-points): 4 s on 4 vCPUs (AMD EPYC).", "Together these used 50 vCPU-minutes."]}}